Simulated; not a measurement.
{"formula": "RbPaPuO6", "space_group": "Imma", "property": "refractive index and optical absorption", "method": {"name": "r²SCAN by independent particles, moved to HSE06's gap, without excitons, local fields, phonons or spin–orbit coupling", "program": "dft", "known_error": "We have no test on magnets, and in our tests on 54 other crystals with direct gaps over 1.2 eV, it missed the refractive index measured below the gap by 3% on average."}, "notes": ["Spin–orbit coupling, which is left out, splits a partly filled f shell, and may change the gap and this spectrum markedly.", "The onsets share the error of HSE06's gap. We have no test on such magnets, and in our tests on four magnetic dioxides of actinides HSE06 missed the measured gap by 0.3 eV on average.", "The remaining notes are on the crystal's structure and ground state.", "Few compounds of Pa have been made, so a missing competing phase is likelier than usual.", "A partly filled 5f shell has several states in r²SCAN, and a calculation can end in one that is up to 0.1 eV per atom above the lowest, with another gap and another ranking of the magnetic orders.", "r²SCAN puts the filled 5f levels of plutonium too high and the empty ones too low, so the real gap may be much wider than r²SCAN's, as it was by 1.5 to 2 eV in our tests of three dioxides.", "The ground state's band edges weren't searched for again with spin–orbit coupling, so its gap with that may be too wide. The ground state's two gaps alone don't show whether spin–orbit coupling has inverted the bands.", "r²SCAN can choose the wrong magnetic order, or give one to a crystal that really has none."], "caution": "Some of these results are doubtful; see the notes after them.", "values": {"refractive_index_at_long_wavelengths": 2.03, "electronic_permittivity": 4.14, "refractive_index_at_589_nm": 2.14, "refractive_index_at_589_nm_by_polarisation": {"along a": 2.23, "along b": 2.07, "along c": 2.13}, "birefringence_at_long_wavelengths": 0.088, "birefringence_at_589_nm": 0.163, "abbe_number": null, "onset_of_direct_absorption_at_1_per_μm_eV": 2.49, "onset_above_band_gap_eV": 0.18, "onset_of_direct_absorption_at_10_per_μm_eV": 3.15, "direct_absorption_at_589_nm_per_μm": 0, "efficiency_of_an_ideal_solar_cell_0.5_μm_thick_by_direct_absorption_percent": 8.5}, "structure": {"cell": {"a": 7.924, "b": 7.95, "c": 11.062}, "sites": [["Rb", "4e", 0, 0.25, 0.5986], ["Pa", "4a", 0, 0, 0], ["Pu", "4c", 0.25, 0.25, 0.25], ["O", "4e", 0, 0.25, 0.3131], ["O", "4e", 0, 0.25, 0.9303], ["O", "16j", 0.2001, 0.0663, 0.127]], "relaxed_in": "r²SCAN", "starting_structure": "a calculated one from the Alexandria database"}, "ground_state": {"method": "r²SCAN", "program": "dft", "energy_above_hull_meV_per_atom": 106, "magnetic_order": "antiferromagnetic"}, "notes_on_the_results": {"notes": ["Every transition is moved up by 1.63 eV, which makes the least direct gap 2.31 eV, as in HSE06. That is also its band gap.", "The transition across r²SCAN's least direct gap is forbidden or nearly so: its Kane energy 2|p|²/m is under 0.01 eV. No transition at that point up to 3.0 eV higher has a mean Kane energy of 1 eV.", "Some polarisation reaches 1 per μm at 2.48 eV, and at 3.47 eV all of them do, a spread of 0.99 eV. By axis, it is first reached at 2.51 eV along a, 2.49 eV along b and 2.48 eV along c.", "Up to 9 eV, the mean ε₂, smoothed, has peaks of 0.22 at 2.6 eV, 3.0 at 5.1 eV, 4.0 at 6.3 eV and 4.0 at 7.5 eV.", "The mean index rises by 0.0910 from 656 to 486 nm, for an Abbe number of 12.6, which doesn't count, since the crystal absorbs at or near those wavelengths.", "Sunlight (AM1.5G) offers 8.8 mA/cm² above the band gap of 2.31 eV, of which a film 500 nm thick on a mirror, with no reflection at its front, absorbs 4.6. With only the radiative loss of a perfect absorber with that gap, a film's efficiency would be 8.5%. That is as uncertain as the absorption near the edge.", "The shift exceeds the gap that it corrects, so the strength of the absorption near the edge is uncertain. Where that absorption is strong, the index is uncertain too, even at long wavelengths. In a magnet one shift for all transitions is crude, and those within an ion's own shell, which colour many such crystals, are missing. With Pa and Pu, spin–orbit coupling could lower the edge by as much as 1.2 eV. If p, d or f levels of Pa and Pu form a band edge, spin–orbit coupling mixes them, which can brighten a weak or forbidden transition, though not one that parity forbids, and can shrink the spread between polarisations. r²SCAN misplaces the f levels of Pa and Pu, so the transitions from or to them are unreliable.", "The order of its spins splits polarisations that the given structure makes alike, so the spread of the onsets is unsure, and the birefringence may owe something to that order.", "The remaining notes are on the crystal's structure and ground state.", "The crystal's relaxation moved far from the starting structure.", "The ground state's moments on plutonium are the spins alone, without the orbital moments that spin–orbit coupling brings. The real moments on plutonium, and their order, may be quite different, or they may vanish."]}, "run_times": {"this_property": ["HSE06 single point with band energies, 2 runs (36 atoms, 15 k-points, bands at 3 k-points, spin-polarised): 10 to 15 min each on 32 vCPUs (AMD EPYC).", "PBEsol+U single point, 2 runs (36 atoms, 4 k-points, spin-polarised): 32 to 47 s each on 4 vCPUs (Intel Xeon).", "PBEsol+U single point (36 atoms, 4 k-points, spin-polarised): 1.9 min on 16 vCPUs (Intel Xeon).", "PBEsol+U search for the lowest filling of the orbitals (36 atoms, 4 k-points, spin-polarised, light settings): 3.5 min on 4 vCPUs (Intel Xeon).", "r²SCAN single point with independent-particle optics (36 atoms, 64 k-points, 231 empty bands, spin-polarised): 49 min on 32 vCPUs (Intel Xeon).", "r²SCAN single point with independent-particle optics (36 atoms, 64 k-points, 1 k-point for the optics, 146 empty bands, spin-polarised): 6.8 min on 16 vCPUs (AMD EPYC).", "Together these used 42 vCPU-hours."]}}